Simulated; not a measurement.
{"formula": "Pd8AuSb2", "space_group": "C2/m", "property": "Mössbauer parameters", "of": {"nucleus": "121Sb"}, "method": {"name": "r²SCAN", "program": "dft", "known_error": "In our tests its isomer shifts missed 16 measured ones by 0.5 mm/s on average, and its quadrupole couplings missed 83 measured ones of various elements, three of them Sb's, by 10% in the median."}, "notes": ["The parameters are for atoms at rest. Velocities are for the γ ray of 37.13 keV. The coupling is eQVzz, for the ground level's tabulated quadrupole moment Q of −543 mb (Stone, IAEA, INDC(NDS)-0833, 2021).", "The isomer shift is against InSb, from the density at the nucleus by a straight line that is fitted to the measured shifts of 16 sites. In our tests that line put InSb itself at +0.47 mm/s, and not at zero. How well it ranks similar crystals hasn't been tested.", "Spin–orbit coupling is left out, which can move the gradients at and beside Au and Sb. In our tests it moved some heavy elements' by next to nothing, and Bi's in Bi₂Se₃ by over half.", "Where the asymmetry is near 1, the signs and Vzz's axis say little."], "values": {"sites": {"Sb": {"isomer_shift_mm_per_s": 1.13, "quadrupole_coupling_mm_per_s": 3.87, "Vzz_1e21_V_per_m2": -8.82, "asymmetry": 0.85, "Vzz_axis": "towards a neighbouring Pd"}}}, "structure": {"cell": {"a": 14.632, "b": 4.067, "c": 6.518, "beta": 111.1}, "sites": [["Pd", "4i", 0.0909, 0, 0.4597], ["Pd", "4i", 0.1742, 0, 0.9234], ["Pd", "4i", 0.3454, 0, 0.7749], ["Pd", "4i", 0.4641, 0, 0.2625], ["Au", "2a", 0, 0, 0], ["Sb", "4i", 0.2967, 0, 0.3293]], "relaxed_in": "r²SCAN", "starting_structure": "a calculated one from the Alexandria database"}, "ground_state": {"method": "r²SCAN", "program": "dft", "energy_above_hull_meV_per_atom": 39, "magnetic_order": "none"}, "notes_on_the_results": {"notes": ["By Löwdin's projections, Sb's valence shell holds 1.56 s and 3.18 p electrons, of which the p orbital along the axis of Vzz holds 1.11 electrons, and the two across it 1.03 each on average. These counts move charge from anions to cations, so they compare only between sites with like neighbours, and to about 0.03 electron. In our tests an imbalance of under 0.2 electron followed the gradient poorly. In a few test crystals an s electron was worth about −19 mm/s of shift, and a p electron +1."]}, "run_times": {"this_property": ["r²SCAN single point with electric field gradients, 2 runs (11 atoms): 17 s (512 k-points) and 23 s (1,080 k-points) on 16 vCPUs (AMD EPYC).", "r²SCAN single point (11 atoms, 512 k-points): 20 s on 16 vCPUs (AMD EPYC).", "Together these used 16 vCPU-minutes."]}}